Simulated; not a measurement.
{"material": "amorphous SiO₂/largely crystalline HfO₂ with an oxide layer of 50% Sr and 50% Zr, at 10.9×10¹⁴ cations/cm²", "family": "thinner and thicker dipole layers between amorphous silica and largely crystalline hafnia", "design": {"dopant": "Zr", "codopant": "Sr", "share": 50, "cations": 12}, "added_cations_1e14_per_cm2": {"Sr": 5.44, "Zr": 5.44}, "method": "Learned potentials made this structure. NEP89 quenched the two films, and PET-MAD relaxed them, and then, with every mass set to 25 u, melted the middle of the stack at 5000 K, held it at 3200 K for 4.5 ps, cooled it to 1400 K in 9 ps and then to 100 K, and relaxed it. r²SCAN at 500 eV (PAW, Γ point, dipole correction) then relaxed it for up to 12 steps, towards 0.12 eV/Å. Atoms tagged 0 stayed where the potentials put them, and those tagged 2 moved as one body. The undoped stacks' and crystalline oxides' values were calculated beforehand in the DFT code, with the same PAW files. A threshold shift is the vacuum step of a blank, which is the same stack with a layer of HfO₂, less this stack's. The blank's layer has as many cations as this one. What HSE06 adds to the blank is taken from a blank with eight. No cell was tested for whether bonds still join the silica to the hafnia.", "check_against_measurements": "At this dose the method failed its check. With La, Al and Y, mean shifts from the blank were 0.37 V off, where predicting no shift gives 0.29, though the three came out in the measured order. From the stack with no layer, which wasn't the check's zero, they were 0.20 V off. The measured values were interpolated or scaled from other doses, and the other elements and quantities are unchecked at this one. Measured with Sr alone, in other stacks: the most negative of five caps of unknown dose (Kirsch et al., Applied Physics Letters, 2008), whose shifts were 0.25 to 0.6 V in size (Sivasubramani et al., VLSI Symposium 2007). No measured shift was compared for Zr.", "limits": "There is no silicon channel, gate metal or fixed charge, and the layer was put at the interface by hand. The potentials have no explicit long-range electrostatics. PET-MAD's energies favour large dipoles more than r²SCAN's do, so it probably exaggerates differences between layers. The slab's free faces can set its gap. The melt's height is fixed by an assumed volume for each oxide, which the added thickness mostly repeats.", "note": "This is one small glass. Its step scatters from glass to glass by 0.6 to 1.2 V, depending on the layer, so only the mean of many is a prediction. A state's shares are as the DFT code divides it among the atoms, and another division would give other shares.", "zero_of_the_shifts": "The blank only adds HfO₂ to HfO₂, which should shift nothing, yet its vacuum step lies 0.41 ± 0.05 V from that of the stack with no layer, for an unknown cause. So the zero of these shifts is unsure by about that much, and those from the blank were mostly more negative than the measured ones.", "threshold_shift_of_all_cells_V": {"mean": -0.906, "standard_error": 0.074, "cells": 127, "mean_from_the_stack_with_no_layer": -0.501}, "r2SCAN": {"vacuum_step_hafnia_less_silica_eV": -0.29, "slab_gap_eV": 4.222, "highest_filled_state_shares": {"O": 0.96, "Si": 0.03, "Hf": 0.0, "Sr": 0.01, "Zr": 0.01}, "lowest_empty_state_shares": {"O": 0.69, "Si": 0.23, "Hf": 0.03, "Sr": 0.03, "Zr": 0.02}, "threshold_shift_V": -1.632, "largest_force_left_eV_per_angstrom": 0.52, "dopants": {"Sr": {"effective_coordination_number": 5.37, "oxygen_bond_angstrom": 2.531, "share_of_its_oxygens_on_Si": 0.82, "share_of_its_oxygens_on_Hf": 0.11}, "Zr": {"effective_coordination_number": 5.12, "oxygen_bond_angstrom": 2.073, "share_of_its_oxygens_on_Si": 0.43, "share_of_its_oxygens_on_Hf": 0.5}}, "Si_O_Si_bridges": 37, "oxygens_on_one_Si": 22, "O_O_bonds": 0}, "structure_from_the_learned_potentials": {"cell_angstrom": [10.5, 10.5, 31.0], "elements": "O O O O O O Si O Si Si Si O O O O O Si Si Si O O O O O O Si Si Si O O O Si O O O O Si O O O O Si O O O O Si Si O O Si Si O O Si O O O O O Si Si Si Si O O O Si O O O Si O O Hf O O Hf Hf Hf O O O Hf O O O O Hf O O O Hf O O Hf O O O O Hf O Hf O O Hf O O O O O O Hf Hf Hf O Hf Hf O O O Hf Hf O Hf O O O Hf O Hf O O O O O O O O Hf Hf O O Hf O Sr O Zr O O O O O Sr O O Sr Zr Zr O O O O Zr Zr Sr O Zr O Sr O O Sr O", "tags": "010001100100101110101101100111011110100001101111011100001100000110101010222211121121122122122121222111221222211122111111122211121211212121222211111111111111111111111111111111", "positions_angstrom": [[2.609, 7.785, 8.509], [5.656, 2.908, 15.73], [5.663, 5.964, 8.726], [4.306, 8.141, 6.561], [8.296, 1.01, 6.397], [8.531, 6.523, 12.643], [7.454, 10.308, 11.758], [8.242, 5.737, 7.721], [5.286, 4.387, 8.66], [9.602, 1.942, 11.702], [10.488, 8.053, 6.675], [6.395, 3.799, 7.65], [6.701, 8.37, 14.747], [2.153, 3.563, 5.941], [5.194, 4.001, 10.231], [1.38, 9.744, 9.583], [4.434, 4.648, 11.548], [8.825, 5.439, 6.234], [1.274, 8.142, 9.318], [3.838, 4.085, 7.998], [4.451, 0.898, 10.446], [3.335, 3.676, 12.171], [0.274, 1.742, 6.231], [6.409, 10.306, 12.997], [10.442, 6.986, 15.163], [6.728, 1.001, 6.728], [0.624, 3.317, 6.475], [2.496, 10.317, 14.536], [7.791, 6.977, 9.997], [8.45, 8.981, 11.782], [6.477, 1.127, 8.356], [5.57, 0.361, 9.484], [10.492, 0.626, 11.162], [6.623, 10.017, 10.409], [8.416, 10.418, 14.694], [6.797, 8.0, 7.745], [0.654, 3.406, 9.604], [1.538, 8.068, 6.157], [9.853, 0.628, 8.425], [2.889, 5.972, 6.486], [6.051, 10.086, 6.304], [1.857, 5.852, 11.324], [1.454, 1.934, 9.588], [4.785, 4.361, 5.581], [2.675, 9.512, 13.123], [1.339, 4.667, 10.316], [6.858, 9.972, 14.564], [0.487, 0.59, 9.612], [9.567, 6.902, 5.937], [10.118, 2.512, 13.074], [9.775, 6.574, 16.552], [7.749, 7.438, 11.578], [9.976, 4.324, 5.905], [4.895, 9.647, 8.625], [7.15, 6.618, 8.538], [6.222, 2.207, 5.744], [1.354, 5.813, 12.825], [1.27, 7.337, 10.72], [7.487, 4.775, 5.472], [0.604, 3.731, 8.029], [3.409, 4.463, 6.464], [5.507, 8.925, 7.307], [6.265, 3.812, 6.03], [7.098, 3.583, 16.015], [3.5, 6.016, 11.114], [0.049, 7.833, 8.326], [9.788, 3.023, 10.429], [2.859, 7.511, 6.925], [8.122, 1.277, 11.68], [9.984, 9.557, 6.326], [6.223, 7.518, 12.101], [9.77, 0.587, 6.818], [8.881, 3.577, 23.514], [1.888, 8.828, 23.521], [7.131, 10.241, 24.0], [3.631, 1.182, 25.528], [0.236, 4.72, 21.641], [3.596, 0.718, 20.053], [1.905, 3.368, 21.35], [5.383, 2.329, 25.102], [0.453, 4.306, 18.78], [5.433, 1.811, 19.815], [3.637, 8.873, 25.479], [0.137, 0.677, 20.304], [7.066, 7.389, 21.706], [1.884, 6.106, 23.712], [7.134, 6.432, 25.524], [0.046, 7.449, 21.417], [7.133, 4.991, 23.998], [1.884, 3.578, 23.517], [8.701, 4.713, 19.775], [5.386, 3.575, 23.515], [3.632, 10.241, 24.003], [7.208, 4.692, 21.889], [8.883, 8.826, 23.518], [7.044, 5.939, 20.271], [0.135, 6.432, 25.526], [5.382, 0.854, 23.714], [7.134, 1.183, 25.524], [9.711, 4.955, 16.532], [0.034, 6.085, 19.762], [1.724, 1.9, 19.815], [8.882, 2.329, 25.099], [3.634, 3.624, 25.473], [2.792, 4.201, 19.584], [1.885, 7.577, 25.104], [1.884, 0.856, 23.713], [0.133, 1.184, 25.526], [3.635, 6.43, 25.524], [3.622, 2.162, 21.539], [0.011, 7.078, 17.953], [3.563, 4.72, 21.922], [0.133, 10.242, 24.002], [3.634, 4.991, 23.998], [8.83, 8.519, 21.463], [9.042, 9.872, 19.947], [5.468, 3.17, 21.384], [3.743, 5.878, 20.283], [3.605, 9.946, 21.856], [1.818, 9.888, 19.946], [7.349, 4.788, 14.917], [5.384, 7.578, 25.1], [1.883, 2.328, 25.102], [0.132, 8.874, 25.477], [5.302, 8.565, 21.387], [3.652, 7.408, 21.693], [9.044, 2.001, 19.543], [8.883, 0.853, 23.711], [1.879, 8.475, 21.389], [5.382, 8.826, 23.515], [9.234, 3.503, 17.893], [7.07, 9.944, 21.71], [5.384, 6.103, 23.709], [8.434, 2.536, 16.004], [7.131, 8.874, 25.474], [0.101, 2.154, 21.687], [7.133, 3.625, 25.476], [5.364, 7.119, 19.741], [0.13, 3.625, 25.473], [0.133, 4.993, 23.999], [8.884, 7.578, 25.103], [8.884, 6.105, 23.712], [0.12, 9.938, 21.923], [8.927, 3.33, 21.334], [4.828, 6.487, 15.178], [4.287, 8.66, 11.447], [0.289, 2.259, 17.12], [2.016, 3.02, 17.997], [9.872, 10.151, 17.209], [3.46, 1.337, 18.007], [5.463, 4.634, 20.026], [2.989, 3.296, 16.335], [5.144, 9.842, 19.84], [0.133, 8.33, 13.288], [5.838, 0.173, 15.607], [7.279, 4.047, 17.57], [9.734, 4.801, 13.956], [9.852, 0.9, 15.73], [8.749, 8.783, 18.065], [8.302, 7.312, 16.776], [7.112, 9.859, 18.205], [7.266, 2.156, 21.475], [5.388, 5.083, 12.764], [6.37, 6.406, 14.04], [6.99, 0.531, 19.926], [2.718, 1.49, 11.914], [8.618, 7.285, 19.717], [4.244, 1.493, 16.087], [3.14, 1.347, 14.346], [5.165, 8.486, 16.696], [3.278, 9.878, 15.88], [0.861, 10.49, 14.702], [3.374, 4.722, 14.453], [1.962, 6.838, 19.928]]}, "structure_after_r2SCAN": {"cell_angstrom": [10.5, 10.5, 31.0], "elements": "O O O O O O Si O Si Si Si O O O O O Si Si Si O O O O O O Si Si Si O O O Si O O O O Si O O O O Si O O O O Si Si O O Si Si O O Si O O O O O Si Si Si Si O O O Si O O O Si O O Hf O O Hf Hf Hf O O O Hf O O O O Hf O O O Hf O O Hf O O O O Hf O Hf O O Hf O O O O O O Hf Hf Hf O Hf Hf O O O Hf Hf O Hf O O O Hf O Hf O O O O O O O O Hf Hf O O Hf O Sr O Zr O O O O O Sr O O Sr Zr Zr O O O O Zr Zr Sr O Zr O Sr O O Sr O", "tags": "010001100100101110101101100111011110100001101111011100001100000110101010222211121121122122122121222111221222211122111111122211121211212121222211111111111111111111111111111111", "positions_angstrom": [[2.609, 7.785, 8.509], [5.985, 2.868, 15.621], [5.663, 5.964, 8.726], [4.306, 8.141, 6.561], [8.296, 1.01, 6.397], [8.798, 6.519, 12.531], [7.571, 10.245, 11.692], [8.242, 5.737, 7.721], [5.286, 4.387, 8.66], [9.719, 1.826, 11.729], [10.488, 8.053, 6.675], [6.395, 3.799, 7.65], [6.948, 8.243, 14.783], [2.153, 3.563, 5.941], [5.221, 3.973, 10.215], [1.435, 9.754, 9.483], [4.466, 4.609, 11.542], [8.825, 5.439, 6.234], [1.279, 8.154, 9.3], [3.838, 4.085, 7.998], [4.502, 0.922, 10.436], [3.337, 3.673, 12.149], [0.274, 1.742, 6.231], [6.61, 10.186, 12.982], [11.85, 6.632, 15.043], [6.728, 1.001, 6.728], [0.624, 3.317, 6.475], [2.794, 10.01, 14.295], [7.847, 6.948, 9.96], [8.608, 8.962, 11.633], [6.477, 1.127, 8.356], [5.6, 0.351, 9.487], [10.605, 0.577, 11.114], [6.665, 9.992, 10.379], [8.682, 10.261, 14.564], [6.797, 8.0, 7.745], [0.751, 3.389, 9.588], [1.538, 8.068, 6.157], [9.853, 0.628, 8.425], [2.889, 5.972, 6.486], [6.051, 10.086, 6.304], [1.93, 5.84, 11.173], [1.507, 1.91, 9.497], [4.785, 4.361, 5.581], [2.843, 9.127, 12.925], [1.525, 4.692, 10.094], [7.115, 9.828, 14.521], [0.54, 0.58, 9.553], [9.567, 6.902, 5.937], [10.222, 2.218, 13.179], [10.721, 6.434, 16.151], [7.925, 7.416, 11.535], [9.976, 4.324, 5.905], [4.895, 9.647, 8.625], [7.15, 6.618, 8.538], [6.222, 2.207, 5.744], [1.293, 5.644, 12.596], [1.308, 7.341, 10.683], [7.487, 4.775, 5.472], [0.604, 3.731, 8.029], [3.409, 4.463, 6.464], [5.507, 8.925, 7.307], [6.265, 3.812, 6.03], [7.38, 3.597, 15.834], [3.576, 6.008, 11.072], [0.049, 7.833, 8.326], [9.997, 3.057, 10.614], [2.859, 7.511, 6.925], [8.221, 1.233, 11.596], [9.984, 9.557, 6.326], [6.419, 7.486, 12.106], [9.77, 0.587, 6.818], [9.265, 3.237, 22.973], [2.272, 8.488, 22.98], [7.515, 9.901, 23.459], [4.015, 0.842, 24.988], [0.646, 4.42, 21.177], [3.963, 0.436, 19.548], [2.278, 3.065, 20.842], [5.767, 1.989, 24.561], [0.879, 4.101, 18.346], [5.826, 1.5, 19.297], [4.02, 8.533, 24.939], [0.516, 0.371, 19.736], [7.431, 7.046, 21.112], [2.268, 5.766, 23.171], [7.518, 6.092, 24.983], [0.401, 7.164, 20.959], [7.517, 4.651, 23.457], [2.268, 3.238, 22.976], [9.17, 4.455, 19.378], [5.77, 3.235, 22.974], [4.016, 9.901, 23.462], [7.569, 4.364, 21.333], [9.267, 8.486, 22.977], [7.42, 5.594, 19.659], [0.518, 6.092, 24.985], [5.765, 0.514, 23.173], [7.517, 0.843, 24.983], [10.208, 4.883, 16.145], [0.413, 5.825, 19.391], [2.097, 1.617, 19.303], [9.266, 1.989, 24.558], [4.018, 3.284, 24.933], [3.193, 3.919, 19.086], [2.269, 7.237, 24.563], [2.267, 0.516, 23.172], [0.516, 0.844, 24.986], [4.019, 6.09, 24.984], [4.001, 1.849, 21.021], [0.552, 6.962, 17.668], [3.955, 4.393, 21.396], [0.517, 9.902, 23.461], [4.017, 4.651, 23.457], [9.166, 8.212, 20.909], [9.415, 9.594, 19.434], [5.851, 2.855, 20.864], [4.141, 5.578, 19.78], [3.994, 9.629, 21.304], [2.217, 9.587, 19.4], [7.595, 4.748, 14.684], [5.768, 7.238, 24.559], [2.267, 1.988, 24.561], [0.516, 8.534, 24.936], [5.693, 8.251, 20.828], [4.073, 7.097, 21.19], [9.397, 1.766, 19.001], [9.267, 0.513, 23.171], [2.28, 8.186, 20.872], [5.765, 8.486, 22.974], [9.627, 3.39, 17.524], [7.428, 9.614, 21.147], [5.768, 5.763, 23.168], [8.68, 2.528, 15.773], [7.514, 8.534, 24.933], [0.467, 1.833, 21.141], [7.517, 3.285, 24.935], [5.725, 6.826, 19.154], [0.514, 3.285, 24.932], [0.517, 4.653, 23.458], [9.268, 7.238, 24.562], [9.268, 5.765, 23.171], [0.526, 9.64, 21.365], [9.288, 2.988, 20.855], [5.046, 6.41, 15.199], [4.441, 8.512, 11.281], [0.628, 2.187, 16.622], [2.38, 2.806, 17.544], [10.334, 10.162, 16.939], [3.819, 1.162, 17.538], [5.83, 4.317, 19.511], [3.28, 3.163, 15.857], [5.49, 9.531, 19.244], [0.357, 8.094, 13.312], [6.135, 0.094, 15.537], [7.686, 4.23, 17.315], [9.85, 4.613, 13.711], [10.18, 0.87, 15.343], [9.291, 8.588, 17.464], [9.442, 7.43, 15.767], [7.542, 9.47, 17.707], [7.646, 1.81, 20.966], [5.438, 5.097, 12.709], [6.505, 6.348, 13.994], [7.386, 0.226, 19.37], [2.758, 1.472, 11.861], [8.982, 7.006, 19.116], [4.591, 1.429, 15.691], [3.54, 0.975, 14.002], [5.295, 8.414, 16.754], [3.506, 9.554, 15.636], [1.169, 10.374, 14.393], [3.188, 5.113, 14.426], [2.357, 6.539, 19.506]]}, "run_times": ["melt and quench of 2 cells with the learned potential PET-MAD, 64 runs (174 atoms): 2,868 to 5,263 s each on 4 vCPUs (AMD EPYC, Intel Xeon).", "r²SCAN relaxation, 127 runs (174 atoms): 126 to 1,047 s each on 16 vCPUs (AMD EPYC, Intel Xeon).", "HSE06 single point, 4 runs (174 atoms): 421 to 773 s each on 16 vCPUs (AMD EPYC)."]}